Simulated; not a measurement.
{"formula": "LaAlF6", "space_group": "R-3m", "property": "spin–orbit splittings at the band edges", "method": {"name": "r²SCAN with spin–orbit coupling", "program": "dft", "known_error": "In our tests on 11 semiconductors with no atom heavier than tellurium, r²SCAN's split-off energies were typically 5% under the measured ones (in Carrier and Wei, arXiv:cond-mat/0403409), while its gaps are usually too narrow, and its spin splittings have had only one test against measurement (Sakano et al., arXiv:1205.3005)."}, "notes": ["The bands, and so the gap, were made self-consistent with spin–orbit coupling, with no atom moved.", "The crystal has an inversion, which with time reversal keeps every level twofold, so no band's spins are split.", "The remaining notes are on the crystal's structure and ground state.", "The gap of a halide in r²SCAN is typically 25 to 35% too narrow, by our tests."], "structure": {"cell": {"a": 6.92, "c": 6.666}, "sites": [["La", "3a", 0, 0, 0], ["Al", "3b", 0, 0, 0.5], ["F", "18h", 0.1183, 0.8817, 0.6652]], "relaxed_in": "r²SCAN", "starting_structure": "a calculated one from the Alexandria database"}, "values": {"r²SCAN_gap_without_the_coupling_eV": 5.82, "r²SCAN_gap_with_the_coupling_eV": 5.79, "valence_top_at": "Γ", "conduction_bottom_at": "Γ", "valence_spin_splitting_meV": 0, "valence_spin_splitting_coefficient_α_eV_Å": 0, "conduction_spin_splitting_meV": 0, "conduction_spin_splitting_coefficient_α_eV_Å": 0}, "ground_state": {"method": "r²SCAN", "program": "dft", "energy_above_hull_meV_per_atom": 42, "magnetic_order": "none"}, "notes_on_the_results": {"notes": ["Without the coupling, neither edge is a threefold level that lies clear of the other bands, so no split-off energy is given."]}, "run_times": {"this_property": ["r²SCAN+SOC single point with band energies (8 atoms, 5×5×5 k-mesh, with a search for the band edges over many further k-points): 5 s on 16 vCPUs (AMD EPYC)."]}}